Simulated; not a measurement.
{"formula": "YTi2CoIr", "space_group": "I4mm", "property": "orbital make-up of the electronic states", "method": {"name": "r²SCAN, with Löwdin's projections of the states", "program": "our DFT code", "known_error": "In our tests on 61 crystals, our DFT code and VASP agreed within 0.05 eV on a centre and 1 point on a share nine times in ten, but another choice of orbitals often changes a share by 10 to 60% of itself, and typically moves a centre by 0.1 eV, or by 0.3 for an early metal's d and 0.7 for a metal's p."}, "notes": ["Our DFT code projects the states on free atoms' orbitals, made orthogonal by Löwdin's method, and our own script averages over energy, so counts and shares are approximate.", "A shell's centre is the mean energy of the middle 80% of its filled states, over all its element's atoms, and its marks are the means around their 10% and 90% points. Its count includes its share of the bonds, so a formally empty shell has one too.", "Energies are from the Fermi level, and states are counted down to −12 eV, or −17 for Y 4d and Ti 3d. A shell may have gaps between its marks, so its centre is a mean and needn't be a level. Weight in a distant band can pull a mark far out, and the centre too.", "Densities of states are of both spins, and are converged to about 5%, except beside narrow peaks and in dips. Those at the Fermi level are averaged over about 0.1 eV, so beside a steep edge they take in its tail.", "The rest of the states lies in shells that aren't named, such as most elements' outer s, or in no orbital, as between the atoms. Most metals' empty p shells aren't projected on, so their neighbours' counts and shares take in part of that weight.", "The d shell of Y is wide enough to take in part of the neighbours' states, so its weight in the filled states and at the Fermi level can be too high.", "These states are calculated without spin–orbit coupling, which would split Ir 5d.", "The remaining notes are on the crystal's structure and ground state.", "r²SCAN puts the magnetic metals Cr, Fe and Co too low in energy beside many of their compounds, so one that has been made can seem unstable, most of all where that element is among its competing phases."], "structure": {"cell": {"a": 4.188, "c": 10.197}, "sites": [["Y", "2a", 0, 0, 0], ["Ti", "4b", 0, 0.5, 0.2494], ["Co", "2a", 0, 0, 0.6286], ["Ir", "2a", 0, 0, 0.3952]], "relaxed_in": "r²SCAN", "starting_structure": "a calculated one from the Open Quantum Materials Database"}, "values": {"filled_shells": {"Y 4d": {"electrons_per_atom": 2.0, "centre_eV": -2.27, "lower_mark_eV": -4.3, "upper_mark_eV": -0.2}, "Ti 3d": {"electrons_per_atom": 2.9, "centre_eV": -1.82, "lower_mark_eV": -3.7, "upper_mark_eV": -0.2}, "Co 3d": {"electrons_per_atom": 7.9, "centre_eV": -1.88, "lower_mark_eV": -3.1, "upper_mark_eV": -1.1}, "Ir 5d": {"electrons_per_atom": 8.0, "centre_eV": -3.3, "lower_mark_eV": -4.0, "upper_mark_eV": -1.8}}, "states_at_the_fermi_level_per_eV_per_atom": 0.68, "mean_states_per_eV_per_atom_in_ranges_from_the_fermi_level": {"−1.5 to 0 eV": 0.88, "−0.3 to 0 eV": 1.01, "0 to 0.3 eV": 0.58, "0 to 1.5 eV": 0.92}, "shares_at_the_fermi_level_percent": {"Ti 3d": 47, "Y 4d": 21, "Co 3d": 8, "Ir 5d": 5, "the rest": 19}, "states_at_the_fermi_level_per_eV_per_atom_of_its_element": {"Y 4d": 0.7, "Ti 3d": 0.8, "Co 3d": 0.27, "Ir 5d": 0.18}}, "ground_state": {"method": "r²SCAN", "program": "our DFT code", "energy_above_hull_meV_per_atom": 94, "magnetic_order": "none"}, "notes_on_the_results": {"notes": ["Within 1.5 eV of the Fermi level the density of states, per eV and atom and averaged over about 0.1 eV, is highest (2.29) at the upper end of that range. Within 1.5 eV of the Fermi level it is lowest (0.47) at −0.65 eV."]}, "run_times": {"this_property": ["Our DFT code, r²SCAN single point with density of states (5 atoms, 9×9×9 k-mesh, 17×17×17 k-mesh for the density of states): 50 s on 4 vCPUs (AMD EPYC)."]}}